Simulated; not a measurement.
{"formula": "Sc5Pt2Au2", "space_group": "Cmce", "property": "relaxed structure and formation energy", "method": {"name": "r²SCAN", "program": "our DFT code", "known_error": "On alloys and other crystals with few anions or none in our tests, it missed measured formation enthalpies by 0.05 eV per atom and volumes by 1.5% on average. Its competing phases and elements may have used any of our builds. Put on one zero, their energies agreed within 0.13 meV per atom in nine of ten, but about one magnetic run in fifty ended in another state."}, "notes": ["A learned potential took the relaxation's first steps, and DFT finished it. No distortion of lower symmetry was looked for, except any that an order of spins or orbitals brings, so the crystal may be unstable against one.", "The values with spin–orbit coupling rest on a further run, with no atom moved and the spins started along c. All the others leave it out. In our tests on six compounds, our DFT code and VASP differed by 0.01 eV per atom on average in the coupling's effect on the formation energy.", "The hull is built from a list of measured and predicted phases of these elements, in the same method. Most of those were relaxed by a learned potential and then loosely by DFT, which in a few left the potential's cell as it was.", "In our tests the cohesive energies of 22 transition metals missed by 0.4 eV per atom on average, and a compound carries its elements' errors in proportion.", "The states at the Fermi level are averaged over about 0.1 eV.", "A label such as Sc1 counts that element's sites, in the structure's order.", "The formation energy is relative to hcp Sc (ferromagnetic in r²SCAN, unlike the real metal; the moments lower that metal by about 40 meV per Sc atom), fcc Pt and fcc Au.", "Our list of phases has no other structure of this formula, so none was compared."], "caution": "Some of these results are doubtful; see the notes after them.", "values": {"formation_energy_eV_per_atom": -0.986, "energy_above_hull_meV_per_atom": 39, "cohesive_energy_eV_per_atom": 5.25, "band_gap_eV": 0.0, "states_at_fermi_level_per_eV_per_atom": 0.79, "unenhanced_sommerfeld_coefficient_mJ_per_K2_per_mol_of_atoms": 1.85, "density_g_per_cm3": 9.26, "volume_Å3_per_atom": 20.11, "magnetic_order": "ferromagnetic", "kind_of_order_is_decided_in_this_method": true, "net_moment_μB_per_formula_unit": 0.77, "formation_energy_with_spin_orbit_eV_per_atom": -1.0, "band_gap_with_spin_orbit_eV": 0.0, "states_at_fermi_level_with_spin_orbit_per_eV_per_atom": 0.86, "dimensions_of_bonding": 3, "is_polar": false, "nearest_neighbours_Å": {"Pt–Pt": 2.67, "Sc–Pt": 2.69, "Sc–Au": 2.79}, "neighbours": {"Sc1": "4 Pt at 2.69 Å, 2 Au at 3.20 Å and 8 Sc (4 at 3.26 and 4 at 3.29 Å)", "Sc2": "3 Pt (1 at 2.76, 1 at 2.96 and 1 at 2.99 Å), 3 Au (1 at 2.79, 1 at 2.83 and 1 at 2.86 Å) and 8 Sc at 3.26 to 3.64 Å", "Pt": "1 Pt at 2.67 Å and 8 Sc at 2.69 to 2.99 Å", "Au": "7 Sc at 2.79 to 3.20 Å"}, "shortest_distances_of_other_pairs_Å": {"Au–Au": 3.62}, "lowest_mixture_of_other_formulas": [{"formula": "Sc3Pt2", "space_group": "P-3m1", "share_of_atoms": 0.556, "formation_energy_eV_per_atom": -1.157, "structure_is_from": "OQMD"}, {"formula": "ScAu", "space_group": "Cmcm", "share_of_atoms": 0.444, "formation_energy_eV_per_atom": -0.86, "structure_is_by_analogy": true}], "energy_above_that_mixture_meV_per_atom": 39}, "structure": {"cell": {"a": 15.085, "b": 6.875, "c": 6.98}, "sites": [["Sc", "4a", 0, 0, 0], ["Sc", "16g", 0.1354, 0.1748, 0.3274], ["Pt", "8f", 0, 0.1351, 0.6379], ["Au", "8d", 0.2122, 0, 0]], "relaxed_in": "r²SCAN", "before_relaxation": {"source": "a calculated one from the Alexandria database", "space_group": "Cmce", "cell": {"a": 15.078, "b": 6.911, "c": 7.063}, "sites": [["Sc", "4a", 0, 0, 0], ["Sc", "16g", 0.1345, 0.1738, 0.3275], ["Pt", "8f", 0, 0.1351, 0.6384], ["Au", "8d", 0.2119, 0, 0]]}}, "notes_on_the_results": {"notes": ["The ScAu in the mixture lies 5 meV per atom below a measured form, which is in space group Pm-3m (COD 1510291).", "DFT often gives a metal weak moments that the real one lacks, so this one's may not be real."]}, "run_times": {"relaxation_and_ground_state": ["The learned potential PET-MAD, first guess at the structure, which DFT may not use (18 atoms): 18 s on 4 vCPUs (Intel Xeon).", "Our DFT code, r²SCAN single point, 2 runs (18 atoms): 22 s (90 k-points, light settings) and 40 s (36 k-points, spin-polarised) on 4 vCPUs (Intel Xeon).", "Our DFT code, r²SCAN single point, 9 runs (18 atoms): from 16 s (90 k-points, spin-polarised, light settings) to 73 s (300 k-points, spin-polarised) on 16 vCPUs (Intel Xeon), summing to 4.7 min.", "Our DFT code, r²SCAN relaxation (18 atoms, 120 k-points, spin-polarised, 6 steps): 57 s on 16 vCPUs (Intel Xeon).", "Our DFT code, r²SCAN single point with band energies (18 atoms, 300 k-points, bands at 127 k-points, spin-polarised): 85 s on 16 vCPUs (Intel Xeon).", "Our DFT code, r²SCAN single point with density of states (18 atoms, 75 k-points, 600-point k-mesh for the density of states, spin-polarised): 67 s on 16 vCPUs (Intel Xeon).", "Our DFT code, r²SCAN+SOC single point with density of states (18 atoms, 75 k-points, 600-point k-mesh for the density of states): 3.0 min on 16 vCPUs (Intel Xeon).", "Together these used 3.1 vCPU-hours."]}}